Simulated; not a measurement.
{"formula": "Ca(BC4N4)2·3H2O", "space_group": "P-1", "property": "orbital make-up of the electronic states", "method": {"name": "r²SCAN+rVV10, with Löwdin's projections of the states", "program": "our DFT code", "known_error": "In our tests on 61 crystals, our DFT code and VASP agreed within 0.05 eV on a centre and 1 point on a share nine times in ten, but another choice of orbitals often changes a share by 10 to 60% of itself, and typically moves a centre by 0.1 eV, or by 0.3 for an early metal's d and 0.7 for a metal's p."}, "notes": ["Our DFT code projects the states on free atoms' orbitals, made orthogonal by Löwdin's method, and our own script averages over energy, so counts and shares are approximate.", "A shell's centre is the mean energy of the middle 80% of its filled states, over all its element's atoms, and its marks are the means around their 10% and 90% points. Its count includes its share of the bonds, so a formally empty shell has one too.", "What a shell has below the lowest energy that is counted, as in the 2s bands of N, O and F, is left out, so its count can be short.", "Energies are from the valence-band top, and states are counted down to −12 eV. A shell may have gaps between its marks, so its centre is a mean and needn't be a level. Weight in a distant band can pull a mark far out, and the centre too.", "The shares of the highest filled and the lowest empty state are means over any states that are degenerate with them. Those within 0.3 eV can differ, since a flatter band nearby can outweigh that state.", "The rest of the states lies in shells that aren't named, such as most elements' outer s, or in no orbital, as between the atoms. Most metals' empty p shells aren't projected on, so their neighbours' counts and shares take in part of that weight.", "The empty d shell of Ca is projected on for the shares, and not for the counts.", "The d shell of Ca is wide enough to take in part of the neighbours' states, so its weight in the filled states can be too high.", "The remaining notes are on the crystal's structure and ground state.", "The gap in r²SCAN+rVV10 is typically 20 to 30% too narrow, by our tests."], "caution": "The crystal's structure or ground state is in some doubt; see the notes after the results.", "structure": {"cell": {"a": 9.094, "b": 9.715, "c": 10.219, "alpha": 70.4, "beta": 90.97, "gamma": 64.65}, "sites": [["Ca", "2i", 0.1236, 0.4207, 0.194], ["B", "2i", 0.2666, 0.8496, 0.844], ["B", "2i", 0.4471, 0.7783, 0.3598], ["C", "2i", 0.1735, 0.9529, 0.6846], ["C", "2i", 0.1799, 0.755, 0.9418], ["C", "2i", 0.2702, 0.9808, 0.9022], ["C", "2i", 0.3401, 0.9721, 0.2896], ["C", "2i", 0.3333, 0.699, 0.4298], ["C", "2i", 0.4066, 0.2634, 0.5238], ["C", "2i", 0.4486, 0.7262, 0.8423], ["C", "2i", 0.4777, 0.2997, 0.752], ["O", "2i", 0.049, 0.6886, 0.6906], ["O", "2i", 0, 0.6058, 0.3148], ["O", "2i", 0.1496, 0.3948, 0.9607], ["N", "2i", 0.1182, 0.0367, 0.5673], ["N", "2i", 0.1255, 0.6826, 0.0211], ["N", "2i", 0.2606, 0.0861, 0.9356], ["N", "2i", 0.2638, 0.1132, 0.2451], ["N", "2i", 0.2499, 0.6398, 0.4753], ["N", "2i", 0.3016, 0.294, 0.4379], ["N", "2i", 0.4205, 0.3642, 0.8281], ["N", "2i", 0.4187, 0.3537, 0.1674], ["H", "2i", 0.012, 0.2067, 0.3899], ["H", "2i", 0.0776, 0.2808, 0.7398], ["H", "2i", 0.0699, 0.6078, 0.3863], ["H", "2i", 0.1356, 0.6235, 0.6513], ["H", "2i", 0.1837, 0.281, 0.9705], ["H", "2i", 0.2404, 0.4138, 0.9231]], "relaxed_in": "r²SCAN+rVV10", "starting_structure": "a measured one from the Crystallography Open Database"}, "values": {"filled_shells": {"B 2p": {"electrons_per_atom": 2.3, "centre_eV": -5.33, "lower_mark_eV": -6.0, "upper_mark_eV": -1.9}, "C 2p": {"electrons_per_atom": 2.5, "centre_eV": -2.62, "lower_mark_eV": -8.1, "upper_mark_eV": -0.9}, "O 2p": {"electrons_per_atom": 5.1, "centre_eV": -2.63, "lower_mark_eV": -6.3, "upper_mark_eV": -0.2}, "N 2p": {"electrons_per_atom": 3.5, "centre_eV": -1.74, "lower_mark_eV": -3.3, "upper_mark_eV": -0.9}, "H 1s": {"electrons_per_atom": 0.3, "centre_eV": -5.73, "lower_mark_eV": -6.5, "upper_mark_eV": -3.2}}, "shares_within_0.3_eV_of_the_valence_band_top_percent": {"O 2p": 90, "N 2p": 5, "C 2p": 2, "Ca 3d": 1, "the rest": 2}, "shares_within_0.3_eV_of_the_conduction_band_bottom_percent": {"C 2p": 41, "N 2p": 37, "B 2p": 4, "Ca 3d": 3, "H 1s": 1, "the rest": 14}, "shares_of_the_highest_filled_state_percent": {"O 2p": 89, "N 2p": 5, "C 2p": 2, "Ca 3d": 1, "the rest": 2}, "shares_of_the_lowest_empty_state_percent": {"C 2p": 43, "N 2p": 35, "Ca 3d": 6, "B 2p": 3, "H 1s": 1, "the rest": 11}}, "ground_state": {"method": "r²SCAN+rVV10", "program": "our DFT code", "energy_above_hull_meV_per_atom": 431, "magnetic_order": "none"}, "notes_on_the_results": {"notes": ["The remaining notes are on the crystal's structure and ground state.", "The crystal's relaxation moved far from the starting structure.", "Its volume ends 9% smaller than in the measured structure from which it began. The calculation leaves out thermal and zero-point expansion."]}, "run_times": {"this_property": ["Our DFT code, r²SCAN+rVV10 single point with density of states, 2 runs (56 atoms, 3×3×3 k-mesh, 294-point k-mesh for the density of states): 3.1 to 3.4 min each on 16 vCPUs (AMD EPYC).", "Of these, the runs added for the analysis of the shells (methods run: r²SCAN+rVV10) used 50 vCPU-minutes.", "Of these, the runs added for the analysis of the band edges (methods run: r²SCAN+rVV10) used 55 vCPU-minutes.", "A calculation may also rest on runs that weren't added for it."]}}